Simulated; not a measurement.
{"pair": "C–Y", "atomic_numbers": [6, 39], "series": ["Short-range repulsion between C and another atom", "Short-range repulsion between Y and another atom"], "about": "The energy of two neutral atoms as they're pushed together, over that of the separate atoms in the same method. It sets how an ion scatters and slows in plasma etching, sputtering and implantation. Each value is that of the lowest electronic state found with the nuclei at rest. A real collision can be too fast to stay in that state, and can eject electrons, and in a solid the neighbours change the last few eV.", "method": "All-electron calculations in PySCF, spin-unrestricted, with scalar relativity (spin-free X2C), Gaussian nuclei, density fitting and no spin–orbit coupling. The basis is Dyall's uncontracted all-electron triple-zeta one, to which we added even-tempered diffuse functions, and d and f functions in its gaps. It has no counterpoise correction. Of the functionals, r²SCAN is the main one, and only ωB97M-V has a term for dispersion.", "search": "At each distance r²SCAN searched the spins and the numbers of filled σ, π, δ and φ orbitals, in the like double-zeta basis, with real orbitals and the symmetry C2v. It moved one electron at a time, tried the neighbouring distances' configurations and orbitals, and tried opposite spins on the two atoms. The other methods ranked up to twelve of its configurations within 2 eV of its lowest, in that basis. Its own lowest few and each of theirs were then run in the triple-zeta basis, where each method gives its lowest. They all start from r²SCAN's orbitals, so they can miss a state that it puts higher or lacks, as where Hartree–Fock would part the two spins further, or slide into another of the same symmetry. No solution's stability was tested, so one may be a saddle point, and too high. For each free atom, up to eight within 2 eV were run in every method. A d-block atom was also run from every high-spin filling of its s and d orbitals, and of their hybrids. Under about 100 eV, Hartree–Fock then made a like search of its own for the pair, and gives the lower of its two results. MP2 and CCSD(T) weren't run on that search's states.", "correlated_methods": "CCSD(T) is unrestricted MP2 in the triple-zeta basis, plus the difference between CCSD(T) and MP2 in the double-zeta one, without its highest empty orbitals. For the pair it's the lowest over the configurations that are lowest in r²SCAN, ωB97M-V or MP2. A run with an amplitude over 0.6 has broken down, and isn't counted, for the pair or for an atom. CCSD(T) also needs the same Hartree–Fock determinant in both bases. So under 100 eV it isn't given where a jump in the difference between their MP2 correlation energies suggests otherwise, as at about 0.2% of points. MP2 and CCSD(T) correlate the outer 35 of the 45 electrons, and are given only at distances where a gap still lies between those and the rest. In MP2 tests of four heavy pairs that freeze shallow shells, that raised the repulsion by up to 4% at 20 to 110 eV, and by up to 16% at a few eV.", "formulas": "ZBL, Kr–C and Molière aren't calculations of this pair. They're the general screened Coulomb formulas that simulators of sputtering and implantation use, with the last two on Firsov's screening length, as in SDTrimSP's manual (Mutzke et al., report IPP 2019-02).", "numerical_checks": "A sample of 89 pairs was searched again, about twice as widely. Atoms with open d shells are the hardest to search, and there is one such atom in 39 of those pairs, and two in 14. Of the sample's 1845 distances, the second search was over 0.05 eV lower at 5 (at worst by 0.08 eV, for Mg–La at 2.2 Å, or 4% of its energy of 2.11 eV), and the first at 4 (at worst by 0.12 eV, for Br–Zr at 2 Å, or 7.1% of its energy of -1.67 eV). At 24 test geometries of 12 pairs, a much finer grid, exact integrals on the same density, and dropping fewer nearly dependent functions each moved r²SCAN's repulsion by at most 0.004 eV, and at most 0.7%.", "lab_check": "This sort of pair hasn't been checked against measurements, which we have only for pairs of noble gases. Pairs of noble gases missed our check against 26 curves of 14 pairs, which were fitted to the scattering of fast beams between 1954 and 1974, and mostly come from one review (Leonas, Sov. Phys. Usp. 15, 266 (1973)). At the middles of those curves, from 0.4 to 78 eV, r²SCAN's closest approach is off by a mean 5.4% (the mark was 5%, the signed mean is +3.7% and the worst 13%), CCSD(T)'s by 5.4% and the ZBL formula's by 9.7%. In its changes between pairs, of a mean 0.61 Å, r²SCAN is off by 21% (the mark was a third), with the right sign in 219 of the 222 over 0.1 Å.", "free_atoms_in_r²SCAN": {"C": {"spin": 2, "highest_filled_level_eV": -6.57}, "Y": {"spin": 1, "highest_filled_level_eV": -3.2}}, "energies_eV": [{"distance_Å": 0.125, "r²SCAN": 10892.0, "LDA": 10883.7, "PBE0": 10890.5, "ωB97M-V": 10893.1, "Hartree–Fock": 10897.7, "MP2": 10892.0, "CCSD(T)": 10893.1, "ZBL": 11050.8, "Kr–C": 11026.8, "Molière": 10557.9}, {"distance_Å": 0.15, "r²SCAN": 7856.3, "LDA": 7848.6, "PBE0": 7854.9, "ωB97M-V": 7857.2, "Hartree–Fock": 7861.3, "MP2": 7855.7, "CCSD(T)": 7856.8, "ZBL": 8018.1, "Kr–C": 8000.1, "Molière": 7672.7}, {"distance_Å": 0.2, "r²SCAN": 4570.3, "LDA": 4562.7, "PBE0": 4569.2, "ωB97M-V": 4571.3, "Hartree–Fock": 4576.0, "MP2": 4570.0, "CCSD(T)": 4571.1, "ZBL": 4638.2, "Kr–C": 4654.1, "Molière": 4493.3}, {"distance_Å": 0.25, "r²SCAN": 2964.1, "LDA": 2956.1, "PBE0": 2963.7, "ωB97M-V": 2965.9, "Hartree–Fock": 2973.4, "MP2": 2966.0, "CCSD(T)": 2967.3, "ZBL": 2912.2, "Kr–C": 2952.1, "Molière": 2891.8}, {"distance_Å": 0.3, "r²SCAN": 1998.5, "LDA": 1992.2, "PBE0": 1998.4, "ωB97M-V": 2000.3, "Hartree–Fock": 2006.7, "MP2": 2000.6, "CCSD(T)": 2001.6, "ZBL": 1931.7, "Kr–C": 1980.3, "Molière": 1984.6}, {"distance_Å": 0.35, "r²SCAN": 1372.8, "LDA": 1367.7, "PBE0": 1372.7, "ωB97M-V": 1374.2, "Hartree–Fock": 1378.9, "MP2": 1373.9, "CCSD(T)": 1374.8, "ZBL": 1334.2, "Kr–C": 1381.8, "Molière": 1425.8}, {"distance_Å": 0.4, "r²SCAN": 968.2, "LDA": 963.3, "PBE0": 968.0, "ωB97M-V": 969.1, "Hartree–Fock": 973.5, "MP2": 968.6, "CCSD(T)": 969.5, "ZBL": 951.1, "Kr–C": 993.0, "Molière": 1059.1}, {"distance_Å": 0.45, "r²SCAN": 701.1, "LDA": 696.7, "PBE0": 701.0, "ωB97M-V": 702.0, "Hartree–Fock": 706.3, "MP2": 701.4, "CCSD(T)": 702.3, "ZBL": 695.5, "Kr–C": 730.5, "Molière": 806.5}, {"distance_Å": 0.5, "r²SCAN": 520.7, "LDA": 516.7, "PBE0": 520.7, "ωB97M-V": 521.7, "Hartree–Fock": 525.5, "MP2": 520.9, "CCSD(T)": 521.8, "ZBL": 519.5, "Kr–C": 547.8, "Molière": 625.7}, {"distance_Å": 0.6, "r²SCAN": 304.4, "LDA": 300.8, "PBE0": 304.2, "ωB97M-V": 305.1, "Hartree–Fock": 308.4, "MP2": 304.5, "CCSD(T)": 305.3, "ZBL": 304.7, "Kr–C": 322.7, "Molière": 391.9}, {"distance_Å": 0.7, "r²SCAN": 183.4, "LDA": 180.4, "PBE0": 183.2, "ωB97M-V": 183.9, "Hartree–Fock": 187.1, "MP2": 183.6, "CCSD(T)": 184.4, "ZBL": 188.2, "Kr–C": 199.6, "Molière": 254.5}, {"distance_Å": 0.8, "r²SCAN": 109.5, "LDA": 106.8, "PBE0": 109.2, "ωB97M-V": 109.8, "Hartree–Fock": 112.7, "MP2": 109.7, "CCSD(T)": 110.3, "ZBL": 120.7, "Kr–C": 128.2, "Molière": 169.4}, {"distance_Å": 0.9, "r²SCAN": 64.41, "LDA": 62.1, "PBE0": 64.15, "ωB97M-V": 64.65, "Hartree–Fock": 67.24, "MP2": 64.61, "CCSD(T)": 65.21, "ZBL": 79.78, "Kr–C": 84.81, "Molière": 114.7}, {"distance_Å": 1.0, "r²SCAN": 37.48, "LDA": 35.43, "PBE0": 37.25, "ωB97M-V": 37.71, "Hartree–Fock": 40.21, "MP2": 37.78, "CCSD(T)": 38.33, "ZBL": 53.99, "Kr–C": 57.44, "Molière": 78.7}, {"distance_Å": 1.1, "r²SCAN": 21.15, "LDA": 19.38, "PBE0": 20.98, "ωB97M-V": 21.39, "Hartree–Fock": 24.32, "MP2": 21.97, "CCSD(T)": 22.54, "ZBL": 37.25, "Kr–C": 39.64, "Molière": 54.56}, {"distance_Å": 1.2, "r²SCAN": 11.25, "LDA": 9.69, "PBE0": 11.13, "ωB97M-V": 11.52, "Hartree–Fock": 14.52, "MP2": 11.52, "CCSD(T)": 12.18, "ZBL": 26.14, "Kr–C": 27.76, "Molière": 38.15}, {"distance_Å": 1.3, "r²SCAN": 5.242, "LDA": 3.824, "PBE0": 5.165, "ωB97M-V": 5.556, "Hartree–Fock": 8.579, "MP2": 5.479, "CCSD(T)": 6.154, "ZBL": 18.62, "Kr–C": 19.67, "Molière": 26.86}, {"distance_Å": 1.4, "r²SCAN": 1.51, "LDA": 0.2, "PBE0": 1.485, "ωB97M-V": 1.881, "Hartree–Fock": 4.923, "MP2": 1.727, "CCSD(T)": 2.407, "ZBL": 13.45, "Kr–C": 14.07, "Molière": 19.02}, {"distance_Å": 1.5, "r²SCAN": -0.848, "LDA": -2.06, "PBE0": -0.817, "ωB97M-V": -0.408, "Hartree–Fock": 2.625, "MP2": -0.628, "CCSD(T)": 0.042, "ZBL": 9.829, "Kr–C": 10.15, "Molière": 13.54}, {"distance_Å": 1.6, "r²SCAN": -2.323, "LDA": -3.448, "PBE0": -2.233, "ωB97M-V": -1.796, "Hartree–Fock": 1.194, "MP2": -2.091, "CCSD(T)": -1.436, "ZBL": 7.269, "Kr–C": 7.363, "Molière": 9.686}], "closest_approach": {"about": "The turning point of a head-on collision with that energy in the centre-of-mass frame, by interpolating each method's energies.", "values": [{"energy_eV": 1, "distance_Å": {"r²SCAN": 1.418, "LDA": 1.373, "PBE0": 1.417, "ωB97M-V": 1.433, "MP2": 1.426, "CCSD(T)": 1.454, "ZBL": 2.355, "Kr–C": 2.254, "Molière": 2.304}, "formulas'_errors_in_%_of_r²SCAN's_distance": {"ZBL": 66.1, "Kr–C": 59.0, "Molière": 62.5}, "of_the_methods_but_Hartree–Fock": {"spread_in_%_of_r²SCAN's_distance": 5.7, "against_ZBL": "all stop the atoms closer together"}}, {"energy_eV": 3, "distance_Å": {"r²SCAN": 1.354, "LDA": 1.319, "PBE0": 1.353, "ωB97M-V": 1.364, "Hartree–Fock": 1.48, "MP2": 1.361, "CCSD(T)": 1.381, "ZBL": 1.915, "Kr–C": 1.888, "Molière": 1.958}, "formulas'_errors_in_%_of_r²SCAN's_distance": {"ZBL": 41.4, "Kr–C": 39.4, "Molière": 44.6}, "of_the_methods_but_Hartree–Fock": {"spread_in_%_of_r²SCAN's_distance": 4.6, "against_ZBL": "all stop the atoms closer together"}}, {"energy_eV": 10, "distance_Å": {"r²SCAN": 1.217, "LDA": 1.196, "PBE0": 1.215, "ωB97M-V": 1.221, "Hartree–Fock": 1.271, "MP2": 1.221, "CCSD(T)": 1.231, "ZBL": 1.494, "Kr–C": 1.505, "Molière": 1.59}, "formulas'_errors_in_%_of_r²SCAN's_distance": {"ZBL": 22.8, "Kr–C": 23.6, "Molière": 30.7}, "of_the_methods_but_Hartree–Fock": {"spread_in_%_of_r²SCAN's_distance": 2.9, "against_ZBL": "all stop the atoms closer together"}}, {"energy_eV": 30, "distance_Å": {"r²SCAN": 1.04, "LDA": 1.029, "PBE0": 1.039, "ωB97M-V": 1.041, "Hartree–Fock": 1.058, "MP2": 1.044, "CCSD(T)": 1.047, "ZBL": 1.161, "Kr–C": 1.178, "Molière": 1.268}, "formulas'_errors_in_%_of_r²SCAN's_distance": {"ZBL": 11.6, "Kr–C": 13.3, "Molière": 22.0}, "of_the_methods_but_Hartree–Fock": {"spread_in_%_of_r²SCAN's_distance": 1.8, "against_ZBL": "all stop the atoms closer together"}}, {"energy_eV": 100, "distance_Å": {"r²SCAN": 0.817, "LDA": 0.812, "PBE0": 0.817, "ωB97M-V": 0.818, "Hartree–Fock": 0.823, "MP2": 0.818, "CCSD(T)": 0.819, "ZBL": 0.845, "Kr–C": 0.859, "Molière": 0.936}, "formulas'_errors_in_%_of_r²SCAN's_distance": {"ZBL": 3.3, "Kr–C": 5.1, "Molière": 14.5}, "of_the_methods_but_Hartree–Fock": {"spread_in_%_of_r²SCAN's_distance": 0.8, "against_ZBL": "all stop the atoms closer together"}}, {"energy_eV": 300, "distance_Å": {"r²SCAN": 0.603, "LDA": 0.601, "PBE0": 0.603, "ωB97M-V": 0.603, "Hartree–Fock": 0.605, "MP2": 0.603, "CCSD(T)": 0.603, "ZBL": 0.603, "Kr–C": 0.615, "Molière": 0.661}, "formulas'_errors_in_%_of_r²SCAN's_distance": {"ZBL": 0.0, "Kr–C": 2.0, "Molière": 9.7}, "of_the_methods_but_Hartree–Fock": {"spread_in_%_of_r²SCAN's_distance": 0.5, "against_ZBL": "they disagree on the sign"}}, {"energy_eV": 1000, "distance_Å": {"r²SCAN": 0.3952, "LDA": 0.3945, "PBE0": 0.3952, "ωB97M-V": 0.3953, "Hartree–Fock": 0.396, "MP2": 0.3953, "CCSD(T)": 0.3954, "ZBL": 0.3923, "Kr–C": 0.3989, "Molière": 0.4102}, "formulas'_errors_in_%_of_r²SCAN's_distance": {"ZBL": -0.7, "Kr–C": 0.9, "Molière": 3.8}, "of_the_methods_but_Hartree–Fock": {"spread_in_%_of_r²SCAN's_distance": 0.2, "against_ZBL": "all stop the atoms farther apart"}}, {"energy_eV": 3000, "distance_Å": {"r²SCAN": 0.2485, "LDA": 0.2482, "PBE0": 0.2485, "ωB97M-V": 0.2486, "Hartree–Fock": 0.2489, "MP2": 0.2486, "CCSD(T)": 0.2487, "ZBL": 0.2466, "Kr–C": 0.2481, "Molière": 0.2455}, "formulas'_errors_in_%_of_r²SCAN's_distance": {"ZBL": -0.8, "Kr–C": -0.2, "Molière": -1.2}, "of_the_methods_but_Hartree–Fock": {"spread_in_%_of_r²SCAN's_distance": 0.2, "against_ZBL": "all stop the atoms farther apart"}}]}, "momentum_transfer_cross_section": {"about": "The classical scattering integral of 1 − cos θ over the impact area, at that energy in the centre-of-mass frame, by our own quadrature. A calculated curve counts only where it's positive, so the pair's attraction is left out. The nuclear stopping is the energy that the moving atom loses to one at rest, integrated over the impact area, and so is that area times half its loss in a head-on collision. It's for the elements' mean masses, and leaves out electronic stopping.", "values": [{"energy_eV": 100, "area_Å²": {"r²SCAN": 2.48, "LDA": 2.45, "PBE0": 2.48, "ωB97M-V": 2.48, "MP2": 2.49, "CCSD(T)": 2.49, "ZBL": 2.75, "Kr–C": 2.85, "Molière": 3.37}, "formulas'_errors_in_%_of_r²SCAN's_area": {"ZBL": 10.8, "Kr–C": 14.8, "Molière": 35.6}, "nuclear_stopping": {"C on Y": {"energy_in_the_laboratory_eV": 114, "eV_Å²": {"r²SCAN": 59.1, "ZBL": 65.5}}, "Y on C": {"energy_in_the_laboratory_eV": 840, "eV_Å²": {"r²SCAN": 437.0, "ZBL": 485.0}}}}, {"energy_eV": 300, "area_Å²": {"r²SCAN": 1.45, "LDA": 1.44, "PBE0": 1.45, "ωB97M-V": 1.45, "MP2": 1.45, "CCSD(T)": 1.45, "ZBL": 1.46, "Kr–C": 1.52, "Molière": 1.79}, "formulas'_errors_in_%_of_r²SCAN's_area": {"ZBL": 0.8, "Kr–C": 4.7, "Molière": 23.4}, "nuclear_stopping": {"C on Y": {"energy_in_the_laboratory_eV": 341, "eV_Å²": {"r²SCAN": 103.0, "ZBL": 104.0}}, "Y on C": {"energy_in_the_laboratory_eV": 2521, "eV_Å²": {"r²SCAN": 766.0, "ZBL": 772.0}}}}, {"energy_eV": 1000, "area_Å²": {"r²SCAN": 0.662, "LDA": 0.659, "PBE0": 0.662, "ωB97M-V": 0.663, "MP2": 0.662, "CCSD(T)": 0.663, "ZBL": 0.653, "Kr–C": 0.678, "Molière": 0.751}, "formulas'_errors_in_%_of_r²SCAN's_area": {"ZBL": -1.3, "Kr–C": 2.4, "Molière": 13.5}, "nuclear_stopping": {"C on Y": {"energy_in_the_laboratory_eV": 1135, "eV_Å²": {"r²SCAN": 158.0, "ZBL": 156.0}}, "Y on C": {"energy_in_the_laboratory_eV": 8402, "eV_Å²": {"r²SCAN": 1170.0, "ZBL": 1150.0}}}}, {"energy_eV": 3000, "area_Å²": {"r²SCAN": 0.285, "LDA": 0.284, "PBE0": 0.285, "ωB97M-V": 0.285, "MP2": 0.285, "CCSD(T)": 0.285, "ZBL": 0.278, "Kr–C": 0.284, "Molière": 0.29}, "formulas'_errors_in_%_of_r²SCAN's_area": {"ZBL": -2.6, "Kr–C": -0.2, "Molière": 1.7}, "nuclear_stopping": {"C on Y": {"energy_in_the_laboratory_eV": 3405, "eV_Å²": {"r²SCAN": 204.0, "ZBL": 198.0}}, "Y on C": {"energy_in_the_laboratory_eV": 25206, "eV_Å²": {"r²SCAN": 1510.0, "ZBL": 1470.0}}}}]}, "electronic_states": {"about": "In r²SCAN. The screening is the energy as a share of the bare nuclei's repulsion. The spin is the excess of electrons with one spin over those with the other, or 2S. Where S² is well over S(S + 1), the determinant mixes several spin states, and its spin needn't be the true ground state's. Other methods' spins are given where their lowest configuration's differs. A dipole is positive if the second atom's end is. The next configuration's energy is over the lowest's, and is given only where one that was run lies within 1 eV. It has to differ in its numbers of σ, π, δ or φ electrons, or of doubly filled orbitals.", "values": [{"distance_Å": 0.125, "screening": 0.404, "electrons": "19 σ, 20 π, 6 δ", "spin": 3, "S²": 3.75, "highest_filled_level_eV": -4.37, "dipole_D": 0.59, "starts_tried": 16}, {"distance_Å": 0.15, "screening": 0.35, "electrons": "19 σ, 20 π, 6 δ", "spin": 3, "S²": 3.75, "highest_filled_level_eV": -4.38, "dipole_D": 0.47, "starts_tried": 17}, {"distance_Å": 0.2, "screening": 0.271, "electrons": "19 σ, 20 π, 6 δ", "spin": 3, "S²": 3.75, "highest_filled_level_eV": -4.43, "dipole_D": 0.41, "starts_tried": 16}, {"distance_Å": 0.25, "screening": 0.22, "electrons": "19 σ, 20 π, 6 δ", "spin": 3, "S²": 3.75, "highest_filled_level_eV": -4.33, "dipole_D": 0.49, "starts_tried": 17}, {"distance_Å": 0.3, "screening": 0.178, "electrons": "20 σ, 20 π, 5 δ", "spin": 3, "S²": 3.75, "highest_filled_level_eV": -4.17, "dipole_D": 0.05, "next_configuration_eV": 0.61, "starts_tried": 16}, {"distance_Å": 0.35, "screening": 0.143, "electrons": "20 σ, 20 π, 5 δ", "spin": 3, "S²": 3.75, "highest_filled_level_eV": -4.0, "dipole_D": 0.11, "next_configuration_eV": 0.34, "starts_tried": 20}, {"distance_Å": 0.4, "screening": 0.115, "electrons": "20 σ, 20 π, 5 δ", "spin": 1, "S²": 0.9, "highest_filled_level_eV": -3.17, "dipole_D": 0.07, "spin_in_other_methods": {"Hartree–Fock": 3}, "next_configuration_eV": 0.24, "starts_tried": 21}, {"distance_Å": 0.45, "screening": 0.0936, "electrons": "20 σ, 20 π, 5 δ", "spin": 1, "S²": 0.75, "highest_filled_level_eV": -2.58, "dipole_D": 0.11, "next_configuration_eV": 0.31, "starts_tried": 17}, {"distance_Å": 0.5, "screening": 0.0773, "electrons": "20 σ, 20 π, 5 δ", "spin": 1, "S²": 0.75, "highest_filled_level_eV": -2.09, "dipole_D": 0.27, "next_configuration_eV": 0.2, "starts_tried": 12}, {"distance_Å": 0.6, "screening": 0.0542, "electrons": "21 σ, 20 π, 4 δ", "spin": 1, "S²": 0.75, "highest_filled_level_eV": -2.77, "dipole_D": -0.56, "next_configuration_eV": 0.1, "starts_tried": 8}, {"distance_Å": 0.7, "screening": 0.0381, "electrons": "21 σ, 20 π, 4 δ", "spin": 1, "S²": 0.75, "highest_filled_level_eV": -2.71, "dipole_D": -0.87, "next_configuration_eV": 0.38, "starts_tried": 8}, {"distance_Å": 0.8, "screening": 0.026, "electrons": "21 σ, 20 π, 4 δ", "spin": 1, "S²": 0.75, "highest_filled_level_eV": -2.77, "dipole_D": -0.73, "next_configuration_eV": 0.59, "starts_tried": 8}, {"distance_Å": 0.9, "screening": 0.0172, "electrons": "21 σ, 20 π, 4 δ", "spin": 1, "S²": 0.75, "highest_filled_level_eV": -2.9, "dipole_D": 0.11, "next_configuration_eV": 0.76, "starts_tried": 8}, {"distance_Å": 1.0, "screening": 0.0111, "electrons": "21 σ, 20 π, 4 δ", "spin": 1, "S²": 0.75, "highest_filled_level_eV": -2.89, "dipole_D": 2.74, "next_configuration_eV": 0.96, "starts_tried": 8}, {"distance_Å": 1.1, "screening": 0.00691, "electrons": "21 σ, 20 π, 4 δ", "spin": 1, "S²": 0.75, "highest_filled_level_eV": -2.58, "dipole_D": 2.6, "starts_tried": 8}, {"distance_Å": 1.2, "screening": 0.00401, "electrons": "21 σ, 20 π, 4 δ", "spin": 1, "S²": 0.75, "highest_filled_level_eV": -3.05, "dipole_D": 4.02, "starts_tried": 8}, {"distance_Å": 1.3, "screening": 0.00202, "electrons": "21 σ, 20 π, 4 δ", "spin": 1, "S²": 0.75, "highest_filled_level_eV": -3.28, "dipole_D": 4.79, "starts_tried": 10}, {"distance_Å": 1.4, "screening": 0.000627, "electrons": "21 σ, 20 π, 4 δ", "spin": 1, "S²": 0.75, "highest_filled_level_eV": -3.37, "dipole_D": 5.24, "starts_tried": 11}, {"distance_Å": 1.5, "screening": -0.000378, "electrons": "21 σ, 20 π, 4 δ", "spin": 1, "S²": 0.75, "highest_filled_level_eV": -3.47, "dipole_D": 5.54, "starts_tried": 11}, {"distance_Å": 1.6, "screening": -0.0011, "electrons": "21 σ, 20 π, 4 δ", "spin": 1, "S²": 0.76, "highest_filled_level_eV": -3.63, "dipole_D": 5.85, "starts_tried": 14}]}, "convergence_with_the_basis": [{"distance_Å": 0.25, "r²SCAN_eV": {"double_zeta": 2975.6, "triple_zeta": 2964.1, "quadruple_zeta": 2963.0}, "triple_over_quadruple_in_%": 0.0}, {"distance_Å": 0.6, "r²SCAN_eV": {"double_zeta": 306.2, "triple_zeta": 304.4, "quadruple_zeta": 304.1}, "triple_over_quadruple_in_%": 0.1}, {"distance_Å": 1.0, "r²SCAN_eV": {"double_zeta": 38.09, "triple_zeta": 37.48, "quadruple_zeta": 37.35}, "triple_over_quadruple_in_%": 0.3}, {"distance_Å": 1.4, "r²SCAN_eV": {"double_zeta": 1.683, "triple_zeta": 1.51, "quadruple_zeta": 1.489}, "triple_over_quadruple_in_%": 1.4}], "against_VASP": {"about": "How close VASP's PAW files can come. These are other runs than those above: r²SCAN without spin and with Fermi smearing of 0.3 eV, for the pair and its atoms, so that both codes treat spin and occupations alike. The values are free energies. VASP had its PBE-made files, a cubic box of 11 Å and the stated cutoff. Its error is against PySCF with all electrons, and includes those of its frozen cores, its overlapping spheres, its cutoff and its box, and that of PySCF's basis. The box's reached 3.5% in tests with Cs, at 3 eV. VASP's error is given as a percentage only where the all-electron repulsion is over 3 eV. A null is a run that didn't converge or finish, as VASP's may not where its spheres overlap far.", "values": [{"distance_Å": 0.7, "all_electrons_eV": 182.3, "VASP_eV": {"C and Y_sv at 400 eV": 149.6, "C_h_GW and Y_sv_GW at 900 eV": 183.0}, "error_in_%": {"C and Y_sv at 400 eV": -17.9, "C_h_GW and Y_sv_GW at 900 eV": 0.4}}, {"distance_Å": 0.8, "all_electrons_eV": 108.4, "VASP_eV": {"C and Y_sv at 400 eV": 89.85, "C_h_GW and Y_sv_GW at 900 eV": 109.2}, "error_in_%": {"C and Y_sv at 400 eV": -17.1, "C_h_GW and Y_sv_GW at 900 eV": 0.7}}, {"distance_Å": 0.9, "all_electrons_eV": 63.31, "VASP_eV": {"C and Y_sv at 400 eV": 56.35, "C_h_GW and Y_sv_GW at 900 eV": 63.69}, "error_in_%": {"C and Y_sv at 400 eV": -11.0, "C_h_GW and Y_sv_GW at 900 eV": 0.6}}, {"distance_Å": 1.0, "all_electrons_eV": 36.36, "VASP_eV": {"C and Y_sv at 400 eV": 35.27, "C_h_GW and Y_sv_GW at 900 eV": 36.46}, "error_in_%": {"C and Y_sv at 400 eV": -3.0, "C_h_GW and Y_sv_GW at 900 eV": 0.3}}, {"distance_Å": 1.1, "all_electrons_eV": 20.16, "VASP_eV": {"C and Y_sv at 400 eV": 20.69, "C_h_GW and Y_sv_GW at 900 eV": 20.15}, "error_in_%": {"C and Y_sv at 400 eV": 2.6, "C_h_GW and Y_sv_GW at 900 eV": 0.0}}, {"distance_Å": 1.2, "all_electrons_eV": 10.35, "VASP_eV": {"C and Y_sv at 400 eV": 10.98, "C_h_GW and Y_sv_GW at 900 eV": 10.3}, "error_in_%": {"C and Y_sv at 400 eV": 6.1, "C_h_GW and Y_sv_GW at 900 eV": -0.4}}, {"distance_Å": 1.3, "all_electrons_eV": 4.325, "VASP_eV": {"C and Y_sv at 400 eV": 4.784, "C_h_GW and Y_sv_GW at 900 eV": 4.272}, "error_in_%": {"C and Y_sv at 400 eV": 10.6, "C_h_GW and Y_sv_GW at 900 eV": -1.2}}, {"distance_Å": 1.4, "all_electrons_eV": 0.57, "VASP_eV": {"C and Y_sv at 400 eV": 0.868, "C_h_GW and Y_sv_GW at 900 eV": 0.52}}, {"distance_Å": 1.5, "all_electrons_eV": -1.785, "VASP_eV": {"C and Y_sv at 400 eV": -1.611, "C_h_GW and Y_sv_GW at 900 eV": -1.825}}, {"distance_Å": 1.6, "all_electrons_eV": -3.24, "VASP_eV": {"C and Y_sv at 400 eV": -3.144, "C_h_GW and Y_sv_GW at 900 eV": -3.264}}, {"distance_Å": 1.8, "all_electrons_eV": -4.544, "VASP_eV": {"C and Y_sv at 400 eV": -4.502, "C_h_GW and Y_sv_GW at 900 eV": -4.543}}]}, "run_times": ["a free atom's levels in PySCF, in r²SCAN and then Hartree–Fock, to choose its frozen core, 2 runs (1 atoms): 2 to 4 s each on 16 vCPUs (AMD EPYC).", "all-electron runs of a free atom in PySCF: a search of its configurations in r²SCAN, and then LDA, PBE0, ωB97M-V, Hartree–Fock, MP2 and CCSD(T), 2 runs (1 atoms): 6 to 431 s each on 16 vCPUs (AMD EPYC).", "all-electron runs of the pair at each distance in PySCF: a search of its configurations in r²SCAN, and then LDA, PBE0, ωB97M-V, Hartree–Fock, MP2 and CCSD(T) (2 atoms): 3,377 s on 32 vCPUs (AMD EPYC).", "a search of the pair's configurations, in all-electron Hartree–Fock in PySCF (2 atoms): 362 s on 16 vCPUs (Intel Xeon).", "all-electron runs of a free atom in PySCF, from each high-spin filling of its s and d orbitals: r²SCAN, LDA, PBE0, ωB97M-V, Hartree–Fock, MP2 and CCSD(T) (1 atoms): 219 s on 16 vCPUs (AMD EPYC).", "all-electron r²SCAN single points without spin in PySCF, of the pair and its atoms (2 atoms): 58 s on 16 vCPUs (AMD EPYC)."]}